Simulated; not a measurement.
{"formula": "Fr2NaScCl6", "space_group": "Fm-3m", "property": "spin–orbit splittings at the band edges", "method": {"name": "r²SCAN with spin–orbit coupling", "program": "dft", "known_error": "In our tests on 11 semiconductors with no atom heavier than tellurium, r²SCAN's split-off energies were typically 5% under the measured ones (in Carrier and Wei, arXiv:cond-mat/0403409), while its gaps are usually too narrow, and its spin splittings have had only one test against measurement (Sakano et al., arXiv:1205.3005)."}, "notes": ["The bands, and so the gap, were made self-consistent with spin–orbit coupling, with no atom moved.", "The crystal has an inversion, which with time reversal keeps every level twofold, so no band's spins are split.", "The remaining notes are on the crystal's structure and ground state.", "Nearly all the compounds of Fr from which the hull is built are copies of like elements' compounds, so a missing competing phase is likelier than usual.", "The gap of a halide in r²SCAN+rVV10 is typically 25 to 35% too narrow, by our tests."], "values": {"r²SCAN_gap_without_the_coupling_eV": 4.4, "r²SCAN_gap_with_the_coupling_eV": 4.38, "valence_top_at": "Γ", "conduction_bottom_at": "X", "valence_spin_splitting_meV": 0, "valence_spin_splitting_coefficient_α_eV_Å": 0, "conduction_spin_splitting_meV": 0, "conduction_spin_splitting_coefficient_α_eV_Å": 0}, "structure": {"cell": {"a": 10.484}, "sites": [["Fr", "8c", 0.25, 0.25, 0.25], ["Na", "4a", 0, 0, 0], ["Sc", "4b", 0.5, 0.5, 0.5], ["Cl", "24e", 0.2624, 0, 0]], "relaxed_in": "r²SCAN+rVV10", "starting_structure": "a guess, made by putting other elements into another crystal's structure, with its cell estimated from like compounds, by learned potentials and a fit to DFT's volumes"}, "ground_state": {"method": "r²SCAN+rVV10", "program": "dft", "energy_above_hull_meV_per_atom": 0, "magnetic_order": "none"}, "notes_on_the_results": {"notes": ["Without the coupling, the valence edge at Γ is a threefold level. With it, the second pair of levels there lies under 1 meV lower than the first, and the third 52 meV lower. The closest fit to one threefold level has a split-off energy of 52 meV. That doesn't count as a value, since without the coupling another level lies only 161 meV beyond it, and may be among those pairs.", "Without the coupling, the conduction edge at X has three levels within 281 meV. With it, the second pair of levels there lies 272 meV higher than the first, and the third 291 meV higher. The closest fit to one threefold level has a split-off energy of 27 meV. That doesn't count as a value, since unrelated levels can fit so small an energy by chance."]}, "run_times": {"this_property": ["r²SCAN single point, 2 runs (10 atoms): 5 s (3×3×3 k-mesh) and 8 s (5×5×5 k-mesh) on 4 vCPUs (Intel Xeon).", "r²SCAN single point with band energies, 2 runs (10 atoms, 3×3×3 k-mesh): 9 s (bands at 6 k-points) and 15 s (bands at 21 k-points) on 4 vCPUs (Intel Xeon).", "r²SCAN+SOC single point with band energies (10 atoms, 3×3×3 k-mesh, with a search for the band edges over many further k-points): 56 s on 16 vCPUs (Intel Xeon).", "Together these used 17 vCPU-minutes."]}}